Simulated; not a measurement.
{"formula": "PuRu2Si2", "space_group": "I4/mmm", "property": "Bader charges", "method": {"name": "r²SCAN, with Bader's analysis of the density", "program": "our DFT code", "known_error": "In our tests on over 100 crystals, our DFT code's and VASP's mean charges of an element differed by 0.01 e in the median, and by about 0.3 e at most, in perchlorates, where our DFT code's match a calculation with all the electrons."}, "notes": ["A Bader charge is not an oxidation state: in a salt it's usually smaller, and in an alloy it also counts how the atoms share the space.", "Our own script averages the atoms' charges, and gives any maximum of the density on a bond between two like atoms of a non-metal or metalloid to those atoms.", "Electrons between the atoms, as in an electride, count as an atom's unless the density has a maximum there.", "The values leave out spin–orbit coupling.", "The remaining notes are on the crystal's structure and ground state.", "A partly filled 5f shell has several states in r²SCAN, and a calculation can end in one that is up to 0.1 eV per atom above the lowest, with another gap and another ranking of the magnetic orders. In our tests, r²SCAN's volumes for metals with moments on plutonium ran from 6% too small to 10% too large.", "The ground state's moments on plutonium are the spins alone, without the orbital moments that spin–orbit coupling brings. The real moments on plutonium, and their order, may be quite different, and in many such metals they vanish.", "DFT can miss strong correlation in the 5f bands of plutonium, so the real states at the Fermi level may be quite different.", "r²SCAN can give a metal moments that are too large, or that the real one lacks, and can choose the wrong order."], "caution": "The crystal's structure or ground state is in some doubt; see the notes after the results.", "structure": {"cell": {"a": 4.176, "c": 9.67}, "sites": [["Pu", "2a", 0, 0, 0], ["Ru", "4d", 0, 0.5, 0.25], ["Si", "4e", 0, 0, 0.3666]], "relaxed_in": "r²SCAN", "starting_structure": "a calculated one from the Materials Project"}, "values": {"mean_charges_e": {"Pu": 1.51, "Ru": -1.01, "Si": 0.26}, "mean_basin_volumes_Å3": {"Pu": 19.8, "Ru": 18.6, "Si": 13.7}}, "ground_state": {"method": "r²SCAN", "program": "our DFT code", "energy_above_hull_meV_per_atom": 0, "magnetic_order": "antiferromagnetic"}, "notes_on_the_results": {"notes": ["The remaining notes are on the crystal's structure and ground state.", "In its magnetic order, a distortion strains the crystal by up to 0.3%, which is averaged out in the structure that is given.", "Spin–orbit coupling takes the ground state's density of states at the Fermi level from 0.45 to 0.66 per eV per atom. So large a change may come from a sharp peak, and is then unreliable."]}, "run_times": {"this_property": ["Our DFT code, r²SCAN single point with Bader charges (10 atoms, 576 k-points, spin-polarised): 66 s on 16 vCPUs (AMD EPYC)."]}}